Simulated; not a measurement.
{"formula": "TaPd4Pt4", "space_group": "I4/mmm", "property": "electric field gradients and quadrupole couplings", "method": {"name": "r²SCAN", "program": "our DFT code", "known_error": "These runs use's own PAW data, which differ from the ground state's."}, "notes": ["The gradients are for atoms at rest. Vzz is the tensor's principal value of largest size. A coupling is the size of eQVzz/h, for the isotope's tabulated quadrupole moment Q (Stone, IAEA, INDC(NDS)-0833, 2021).", "Spin–orbit coupling is left out, which can move the gradients at and beside Ta and Pt. In our tests it moved some heavy elements' by next to nothing, and Bi's in Bi₂Se₃ by over half.", "We haven't compared a gradient at Pt with measurement, so the known error doesn't cover it."], "caution": "Some of these results are doubtful; see the notes after them.", "structure": {"cell": {"a": 8.339, "c": 3.947}, "sites": [["Ta", "2a", 0, 0, 0], ["Pd", "8i", 0.3303, 0, 0], ["Pt", "8h", 0.3369, 0.3369, 0]], "relaxed_in": "r²SCAN", "starting_structure": "a guess, made by putting other elements into another crystal's structure, and relaxing or resizing it with learned potentials"}, "values": {"sites": {"Ta": {"Vzz_1e21_V_per_m2": -7.05, "asymmetry": 0.0, "isotope": "181Ta", "quadrupole_coupling_size_MHz": 540, "highest_NQR_line_MHz": 116}, "Pd": {"Vzz_1e21_V_per_m2": 3.91, "asymmetry": 0.46, "isotope": "105Pd", "quadrupole_coupling_size_MHz": 62.5, "highest_NQR_line_MHz": 18.0}, "Pt": {"Vzz_1e21_V_per_m2": -8.39, "asymmetry": 0.13, "Vzz_axis": "at right angles to c"}}}, "ground_state": {"method": "r²SCAN", "program": "our DFT code", "energy_above_hull_meV_per_atom": 0, "magnetic_order": "none"}, "notes_on_the_results": {"notes": ["Among the atoms of Pt, Vzz lies along 2 different directions.", "By Löwdin's projections in our DFT code, Pt's d orbitals hold 8.98 electrons, and dxy + dx²−y² − (dxz + dyz)/2 − dz² is −0.03, with z along the axis of Vzz. These counts move charge from anions to cations, so they compare only between sites with like neighbours, and to about 0.03 electron. A positive imbalance makes Vzz more positive, but uneven p orbitals, which aren't counted, often outweigh it.", "The gradient at Pd and Pt is what is left of large parts that cancel. In our repeats of gradients over 0.3 × 10²¹ V/m² that passed our other checks, our DFT code's and VASP's sizes differed by over a quarter at 3 of 36 sites of Pd.", "At Ta and Pd, a coarser mesh of k-points may change the gradient by up to a quarter, or by 0.04 × 10²¹ V/m² where it is small."]}, "run_times": {"this_property": ["Our DFT code, r²SCAN single point with electric field gradients (9 atoms, 3,000 k-points): 86 s on 4 vCPUs (Intel Xeon).", "Our DFT code, r²SCAN single point with electric field gradients on a coarser k-mesh as a check (9 atoms, 1,440 k-points): 45 s on 4 vCPUs (Intel Xeon).", "Our DFT code, r²SCAN single point (9 atoms, 648 k-points): 24 s on 4 vCPUs (AMD EPYC).", "Together these used 10 vCPU-minutes."]}}